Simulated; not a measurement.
{"formula": "Sr3GeS4", "space_group": "Pmm2", "property": "spin–orbit splittings at the band edges", "method": {"name": "r²SCAN with spin–orbit coupling", "program": "dft", "known_error": "In our tests on 11 semiconductors with no atom heavier than tellurium, r²SCAN's split-off energies were typically 5% under the measured ones (in Carrier and Wei, arXiv:cond-mat/0403409), while its gaps are usually too narrow, and its spin splittings have had only one test against measurement (Sakano et al., arXiv:1205.3005)."}, "notes": ["The bands, and so the gap, were made self-consistent with spin–orbit coupling, with no atom moved.", "Coordinates of k are in the reciprocal axes of the conventional cell.", "The remaining notes are on the crystal's structure and ground state.", "The gap in r²SCAN+rVV10 is typically 20 to 30% too narrow, by our tests."], "caution": "The crystal's structure or ground state is in some doubt; see the notes after the results.", "structure": {"cell": {"a": 4.132, "b": 11.753, "c": 4.268}, "sites": [["Sr", "1a", 0, 0, 0], ["Sr", "2h", 0.5, 0.257, 0.5016], ["Ge", "1b", 0, 0.5, 0.989], ["S", "1c", 0.5, 0, 0.5005], ["S", "1d", 0.5, 0.5, 0.6446], ["S", "2g", 0, 0.2578, 1.0004]], "relaxed_in": "r²SCAN+rVV10", "starting_structure": "a calculated one from the Open Quantum Materials Database"}, "values": {"r²SCAN_gap_without_the_coupling_eV": 1.47, "r²SCAN_gap_with_the_coupling_eV": 1.43, "valence_top_at": "near k = (0.07, 0.5, 0.5)", "conduction_bottom_at": "near k = (0.05, 0, 0.5)", "valence_spin_splitting_meV": 20, "conduction_spin_splitting_meV": 61, "conduction_spin_splitting_coefficient_α_eV_Å": 0.43}, "ground_state": {"method": "r²SCAN+rVV10", "program": "dft", "energy_above_hull_meV_per_atom": 87, "magnetic_order": "none"}, "notes_on_the_results": {"notes": ["Without the coupling, neither edge is a threefold level that lies clear of the other bands, so no split-off energy is given.", "Spins at the valence edge: the band's two branches lie 20 meV apart. The edge lies 0.114 Å⁻¹ from the zone-boundary point k = (0, 0.5, 0.5), where time reversal makes them meet, and 62 meV higher than the band there. That is more than the splitting, so the edge has been moved by something else, and no linear coefficient describes it. Close to that point the band's branches part by 2αk, with α of 0.11 eV Å along [1 0 0] and next to nothing across it, which doesn't count as the edge's.", "Spins at the conduction edge: the band's two branches lie 61 meV apart. The edge lies 0.079 Å⁻¹ from the zone-boundary point k = (0, 0, 0.5), where time reversal makes them meet, and 28 meV lower than the band there. Near that point they part by 2αk, with a linear coefficient α of 0.43 eV Å along [1 0 0] and next to nothing across it. The spins keep mostly to one axis, along [0 1 0]. Their component along it makes up 100% of their squared length, with each direction of k weighted by its splitting squared. Rashba's pattern makes up 48% of the spins' squared length, with the same weights.", "The remaining notes are on the crystal's structure and ground state.", "Another structure of this formula, one from Alexandria in space group Pmn2_1, lies 31 meV per atom below the crystal."]}, "run_times": {"this_property": ["r²SCAN single point, 2 runs (8 atoms): 7 s (50 k-points) and 15 s (196 k-points) on 4 vCPUs (AMD EPYC).", "r²SCAN single point with band energies, 4 runs (8 atoms, 50 k-points): from 13 s (bands at 21 k-points) to 21 s (bands at 37 k-points) on 4 vCPUs, summing to 71 s.", "r²SCAN+SOC single point with band energies (8 atoms, 50 k-points, with a search for the band edges over many further k-points): 29 s on 16 vCPUs (AMD EPYC).", "Together these used 14 vCPU-minutes."]}}